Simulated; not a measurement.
{"formula": "Cu2Zn3", "space_group": "Fdd2", "property": "optical response and colour of a metal", "method": {"name": "r²SCAN", "program": "dft", "known_error": "In our tests on 21 metals, its reflectance near 633 nm missed the measured one by 4 percentage points in the median, but by 19 to 28 in copper, TiN and AuAl₂, and in an earlier test by 38 in VN."}, "notes": ["The spectrum is that of independent particles, without local fields or spin–orbit coupling. The free electrons' damping isn't calculated, but taken as 0.1 eV. The transitions between bands are smeared by 0.1 eV, and their lifetimes, which would smooth peaks and dips, are left out.", "A reflectance is a flat surface's at normal incidence, and the colour is that of its mirror reflection in daylight. They and ε are means over polarisations. The film is free-standing and has that mean ε, and the sunlight is AM1.5G. The sphere is far smaller than the wavelength, and a value for a range is a mean over photon energy. The dip is the lowest clear local minimum from 390 to 750 nm, and its place is only rough.", "r²SCAN puts the filled d bands of Cu too high, so any transitions from them begin too low, in a true metal by some tenths of an eV.", "The lowest plasmon is taken as the first energy at which ε₁ rises through zero with an ε₂ under 2, or under 5 if that zero is sharp. The strongest peak of energy loss can lie far higher. Over 8 eV ε₁ often grazes zero, so the plasmon can be many eV wide, and another zero could have counted. Its energy hasn't been tested against measurement."], "values": {"unscreened_plasma_energy_of_free_electrons_eV": 6.65, "least_unscreened_plasma_energy_over_polarisations_eV": 6.11, "polarisation_of_plasmon_and_onset": "along c", "lowest_plasmon_eV": 13.01, "interband_onset_eV": null, "reflectance_percent": {"450 nm": 70, "550 nm": 68, "633 nm": 66, "650 nm": 66}, "permittivity_at_633_nm": {"ε1": -11, "ε2": 29}, "dip_in_reflectance": {"wavelength_nm": 640, "reflectance_percent": 66}, "interband_ε2": {"0.5 eV": 61, "0.75 eV": 64, "1 eV": 48, "1.25 eV": 36, "1.5 eV": 34, "2 eV": 28, "3 eV": 14, "5 eV": 4.8}, "plasmonic_quality_−ε1/ε2_at_633_nm": 0.4, "colour_CIELAB": {"L*": 86, "a*": -1, "b*": -2, "C*": 2}, "sunlight_absorbed_by_an_opaque_piece_percent": 27, "daylight_through_a_10_nm_film_percent": 14, "width_of_hyperbolic_range_eV": 0.0, "absorption_of_a_small_sphere_in_water_um2_per_um3": {"400 to 700 nm": 10, "700 to 1350 nm": 3.4}, "mean_interband_ε2_from_800_to_2500_nm": 49}, "structure": {"cell": {"a": 8.758, "b": 12.385, "c": 4.715}, "sites": [["Cu", "16b", 0.0267, 0.2009, 0], ["Zn", "8a", 0, 0, 0.0525], ["Zn", "16b", 0.0451, 0.1015, 0.5351]], "relaxed_in": "r²SCAN", "starting_structure": "a calculated one from the Alexandria database"}, "ground_state": {"method": "r²SCAN", "program": "dft", "energy_above_hull_meV_per_atom": 59, "magnetic_order": "none"}, "notes_on_the_results": {"notes": ["The free electrons' plasma energy is 6.65 eV (6.1 along a, 6.5 along b and 7.3 along c). The plasmon is given for light polarised along c, where the crystal conducts best. With the transitions between bands, the lowest plasmon lies at 13.01 eV, where that polarisation's ε₁ rises through zero and ε₂, with the free electrons' part, is 1.0.", "For light polarised along c, the ε₂ of the transitions between bands is already over 1 at 0.3 eV, the lowest energy that is looked at, so no onset is given. A clear window, in which it stays under 1 just above the plasmon, is looked for only where the plasmon lies under 5 eV.", "At 633 nm, by axis, ε is −18 + 30i along a, −13 + 36i along b and −3.5 + 20i along c. Depending on the polarisation, it reflects 72% along a, 69% along b and 57% along c, a contrast of 15 points.", "The absorption of a small sphere of it in water has no strong, clear peak between 0.5 and 5 eV, but rises to 104 μm² per μm³ by 5 eV. The sphere's plasmon needs ε₁ near −3.5 and a small ε₂."]}, "run_times": {"this_property": ["r²SCAN single point with independent-particle optics (10 atoms, 480 k-points, 240-point k-mesh for the optics, 117 bands, k·p interpolation between the k-points): 1.8 min on 4 vCPUs (AMD EPYC)."]}}